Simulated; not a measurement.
{"formula": "BaO", "space_group": "Fm-3m", "property": "relaxed structure and ground state", "method": {"name": "vdW-DF3-opt2", "program": "VASP 6.6.1", "in_general": "The crystal is relaxed with density functional theory in VASP, a plane-wave PAW code, using vdW-DF3-opt2, a nonlocal van der Waals functional, with spin. DFT starts from a learned potential's guess (PET-MAD or PET-OMat) where that lies near the starting structure, and from the starting structure too where the guess goes far. A few collinear magnetic orders are tried wherever a moment survives, and the relaxation keeps the starting symmetry unless such an order lowers it. All this is at 0 K, for perfectly ordered crystals, without zero-point energy, spin–orbit coupling or a Hubbard U. VASP gives the energies, forces and stresses, and our own optimiser moves the atoms and the cell, with the stress corrected for the finite cutoff."}, "structure": {"cell": {"a": 5.519}, "sites": [["Ba", "4a", 0, 0, 0], ["O", "4b", 0.5, 0.5, 0.5]], "relaxed_in": "vdW-DF3-opt2", "starting_structure": "a measured one from the Crystallography Open Database", "before_relaxation": {"space_group": "Fm-3m", "cell": {"a": 5.523}, "sites": [["Ba", "4a", 0, 0, 0], ["O", "4b", 0.5, 0.5, 0.5]]}}, "values": {"volume_Å3_per_atom": 21.02, "density_g_per_cm3": 6.06, "formation_energy_eV_per_atom": -2.762, "band_gap_eV": 1.94, "least_direct_gap_eV": 1.94, "magnetic_order": "none"}, "measured": ["Measured at an unlisted temperature: a = 5.523 Å (Wyckoff, Crystal Structures, volume 1, 1963; COD 9008599). That cell is probably in the old kX units, and so may be 0.2% too short. The relaxed volume is 0.2% smaller."], "notes_on_the_results": {"notes": ["Relaxed BaO: space group Fm-3m, 2 atoms in the primitive cell, 21.02 Å³ per atom, 6.06 g/cm³", "Neighbours: Ba has 6 O at 2.76 Å [BaO₆ octahedron]. O has 6 Ba at 2.76 Å. The shortest Ba–Ba distance is 3.90 Å.", "Formation energy: −2.762 eV per atom, from bcc Ba (space group Im-3m) and O₂ molecules.", "Magnetism: no moments survive from a start with parallel spins.", "Band gap (vdW-DF3-opt2): 1.94 eV, direct, at X."]}, "run_times": {"this_calculation": ["The learned potential PET-MAD, first guess at the structure, which DFT may not use (2 atoms): 9 s on 4 vCPUs (AMD EPYC).", "VASP, vdW-DF3-opt2 single point, 2 runs (2 atoms): 16 s (5×5×5 k-mesh, spin-polarised, light settings) and 19 s (8×8×8 k-mesh) on 16 vCPUs.", "The learned potential PET-OMat, finite-difference Hessian to precondition DFT's relaxation (2 atoms): 11 s on 4 vCPUs (AMD EPYC).", "VASP, vdW-DF3-opt2 relaxation (2 atoms, 5×5×5 k-mesh, 3 steps): 29 s on 16 vCPUs (AMD EPYC).", "VASP, vdW-DF3-opt2 single point with band energies (2 atoms, 6×6×6 k-mesh, bands at 91 k-points): 27 s on 16 vCPUs (AMD EPYC).", "Together these used 26 vCPU-minutes."]}}